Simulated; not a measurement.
{"formula": "Ti2GeO6", "space_group": "Ibam", "property": "large polarons", "method": {"name": "r²SCAN, by Fröhlich's model and Feynman's solution of it, from the band masses, the Born charges and the vibrations at Γ", "program": "dft", "known_error": "In our tests on six simple semiconductors and halides, the electrons' coupling lay within 20% of the value that follows from measurements in five (listed by Devreese, arXiv:cond-mat/0004497) and was half of it in CuCl (whose measured phonon we took from memory), and holes, edges of d or f bands and compounds of Pb, Bi or Po weren't tested."}, "notes": ["Masses are in electron masses, at the polar phonons' energy from each band edge, and α is the Fröhlich coupling. The model leaves out short-range forces, which can trap a carrier whatever its α.", "Here k is in the reciprocal vectors of the cell that is given.", "The remaining notes are on the crystal's structure and ground state.", "In a wide-gap oxide of Ti, V, Nb, Ta, Mo or W, the gap in r²SCAN is typically 0 to 15% below the measured edge of absorption, by our tests."], "caution": "Some of these results are doubtful; see the notes after them.", "values": {"electron_frohlich_coupling": null, "electron_polaron_binding_meV": null, "electron_polaron_mass_m_e": null, "hole_frohlich_coupling": null, "hole_polaron_binding_meV": null, "hole_polaron_mass_m_e": null, "mean_longitudinal_polar_phonon_meV": null}, "structure": {"cell": {"a": 5.346, "b": 11.778, "c": 9.852}, "sites": [["Ti", "8j", 0.2305, 0.335, 0], ["Ge", "4a", 0, 0, 0.25], ["O", "8j", 0.0996, 0.7023, 0], ["O", "16k", 0.1903, 0.0852, 0.3502]], "relaxed_in": "r²SCAN", "starting_structure": "a calculated one from the Alexandria database"}, "ground_state": {"method": "r²SCAN", "program": "dft", "energy_above_hull_meV_per_atom": 119, "magnetic_order": "none"}, "notes_on_the_results": {"notes": ["A vibration at Γ is imaginary, at 44i cm⁻¹, so the crystal would distort. That vibration's kinetic energy is 83% O and 11% Ti.", "ε∞ is 3.13. What follows is for the undistorted crystal, and leaves out any vibration that stays imaginary with the long wave's own field. By the others, 1/ε∞ − 1/ε₀, as a mean over directions, is 0.171. The longitudinal polar modes that screen most lie between 38 and 127 meV. One mean stands for them only roughly. Of all this, only ε∞ counts as a value.", "Electrons, at the zone-boundary point k = (0, 1, 0): the conductivity mass is 2.2, and α uses ⟨√m⟩² = 2.5. Summed over the polar modes, α is 3.45, and with a mean phonon of 89 meV the length √(ħ/2mω) is 4.1 Å. The polaron is bound by 323 meV, and its mass is 5.0. By direction and band, the masses run from about 1.3 to 5.3 or more, so one mass stands for them only roughly. So heavy a carrier, with so short a length, may really be a small polaron, which this model doesn't describe. None of these numbers for the electrons counts as a value, since the crystal would distort.", "Holes, at a point near k = (0.29, 1, 0): the conductivity mass is 4.8, and α uses ⟨√m⟩² = 5.7. Summed over the polar modes, α is 5.10, and with a mean phonon of 91 meV the length √(ħ/2mω) is 2.7 Å. The polaron is bound by 501 meV, and its mass is 30. With the band's anisotropy, the coupling is taken to add to the polaron's mass as α = 5.84 would in a round band. By direction and band, the masses run from about 3.1 to 15 or more, so one mass stands for them only roughly. The polaron's binding and mass are unsure, and α is rough, since the length is too short for a model that treats the crystal as a continuum. None of these numbers for the holes counts as a value, since the crystal would distort.", "The remaining notes are on the crystal's structure and ground state.", "The crystal's relaxation began in space group C2/c with 18 atoms in the primitive cell, and ended within 0.03 Å of the higher symmetry of space group Ibam."]}, "run_times": {"this_property": ["r²SCAN DFPT Γ-point phonons, permittivity and Born charges with their ground state (18 atoms, 36 k-points, further k-points of its own for the field's response): 42 s on 16 vCPUs (AMD EPYC).", "r²SCAN single point with band energies, 2 runs (18 atoms, 36 k-points): 13 s (bands at 105 k-points) and 16 s (bands at 196 k-points) on 16 vCPUs (AMD EPYC).", "Together these used 19 vCPU-minutes."]}}